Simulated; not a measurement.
{"formula": "Ti3TaMn4", "space_group": "Pmmm", "property": "magnetic ground state among collinear orders", "method": {"name": "r²SCAN", "program": "dft", "known_error": "On metals of V to Ni other than oxides and halides in our tests, it told rightly whether a magnet has a net moment or is an antiferromagnet in 82 of 96, made strong magnets' net moments 14% too large on average, and gave moments to 13 of 22 that have no magnetic order. Its competing phases and elements may have used any of our builds. Put on one zero, their energies agreed within 0.13 meV per atom in nine of ten, but about one magnetic run in fifty ended in another state."}, "notes": ["The moments are spins alone, and a site's is that within a sphere whose radius is about 0.4 of its atom's shortest bond.", "A label such as Ti1 counts that element's sites, in the structure's order.", "The values with spin–orbit coupling rest on a further run, with no atom moved and the spins started along c. All the others leave it out.", "Moments that are too large can reverse the polarisation's sign, as they do in iron.", "In our tests r²SCAN made most magnetic metals' net moments too large, a few by over half. A weak moment can be several times too large, and even a large one may not be real."], "caution": "Some of these results are doubtful; see the notes after them.", "values": {"magnetic_order": "ferrimagnetic", "kind_of_order_is_decided_in_this_method": false, "net_moment_μB_per_formula_unit": 2.49, "magnetisation_T": 0.26, "site_moments_μB": {"Ti1": -0.71, "Ti2": -0.55, "Ta": -0.28, "Mn1": 2.51, "Mn2": 0.5, "Mn3": 1.23}, "spin_polarisation_at_fermi_level_percent": -66, "with_spin_orbit": {"sizes_of_spin_moments_μB": {"Ti": {"from": 0.57, "to": 0.71}, "Ta": 0.29, "Mn": {"from": 0.53, "to": 2.54}}, "net_spin_moment_μB_per_formula_unit": 2.56}, "without_it_on_the_same_k_points": {"sizes_of_spin_moments_μB": {"Ti": {"from": 0.57, "to": 0.71}, "Ta": 0.29, "Mn": {"from": 0.53, "to": 2.54}}, "net_spin_moment_μB_per_formula_unit": 2.54}, "list_of_orders": [{"order": "parallel spins on Mn1 and Mn3 with Ti1 and Ti2 opposed", "energy_meV_per_magnetic_atom": 0}, {"order": "spins opposed in none of the Mn1–Mn1 pairs at 3.02 Å, none at 4.27 Å and all of the Mn3–Mn3 pairs at 4.32 Å", "energy_meV_per_magnetic_atom": 6.4}, {"order": "spins opposed in none of the Mn1–Mn1 pairs at 3.02 Å and all at 4.27 Å (2.7 μB on only 1/3 of the Mn)", "energy_meV_per_magnetic_atom": 51}]}, "structure": {"cell": {"a": 3.024, "b": 4.27, "c": 8.523}, "sites": [["Ti", "1a", 0, 0, 0], ["Ti", "2r", 0, 0.5, 0.255], ["Ta", "1c", 0, 0, 0.5], ["Mn", "1f", 0.5, 0.5, 0], ["Mn", "1h", 0.5, 0.5, 0.5], ["Mn", "2s", 0.5, 0, 0.246]], "relaxed_in": "r²SCAN", "starting_structure": "a calculated one from the Alexandria database"}, "ground_state": {"method": "r²SCAN", "program": "dft", "energy_above_hull_meV_per_atom": 9}, "notes_on_the_results": {"notes": ["By their coarse meshes of k-points, the list's energies can be several meV off.", "The polarisation is averaged over about 0.1 eV, and is negative since it favours the minority spin.", "The magnetic order is undecided, since the lowest states are too close to rank with confidence. One of them has opposed spins and no net moment, and the values are for another.", "This is the lowest state found from 29 collinear starts. The list's distances and energies, per Mn, are from rougher runs with fewer k-points, on the structure relaxed from parallel spins. With the two compared states relaxed and with the full k-points, the best other state whose large spins aren't parallel lies 3.6 meV per Mn higher. The list leaves out further states, from +72 up."]}}